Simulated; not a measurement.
{"formula": "Cs2OsF6", "space_group": "I4/mmm", "property": "orbital make-up of the electronic states", "method": {"name": "r²SCAN, with Löwdin's projections of the states", "program": "our DFT code", "known_error": "In our tests on 61 crystals, our DFT code and VASP agreed within 0.05 eV on a centre and 1 point on a share nine times in ten, but another choice of orbitals often changes a share by 10 to 60% of itself, and typically moves a centre by 0.1 eV, or by 0.3 for an early metal's d and 0.7 for a metal's p."}, "notes": ["Our DFT code projects the states on free atoms' orbitals, made orthogonal by Löwdin's method, and our own script averages over energy, so counts and shares are approximate.", "A shell's centre is the mean energy of the middle 80% of its filled states, over all its element's atoms, and its marks are the means around their 10% and 90% points. Its count includes its share of the bonds, so a formally empty shell has one too.", "What a shell has below the lowest energy that is counted, as in the 2s bands of N, O and F, is left out, so its count can be short.", "Energies are from the valence-band top, and states are counted down to −12 eV, or −17 for Cs 5p. A shell may have gaps between its marks, so its centre is a mean and needn't be a level. Weight in a distant band can pull a mark far out, and the centre too.", "The shares of the highest filled and the lowest empty state are means over any states that are degenerate with them. Those within 0.3 eV can differ, since a flatter band nearby can outweigh that state.", "The rest of the states lies in shells that aren't named, such as most elements' outer s, or in no orbital, as between the atoms. Most metals' empty p shells aren't projected on, so their neighbours' counts and shares take in part of that weight.", "The empty d shell of Cs isn't projected on, so the other atoms' shares take in part of that weight.", "These states are calculated without spin–orbit coupling, which would split Cs 5p and Os 5d.", "The remaining notes are on the crystal's structure and ground state.", "With spin–orbit coupling a gap in r²SCAN is usually too narrow, so it needn't be nearer the real one than the gap without.", "The magnetic orders were compared without spin–orbit coupling, which is strong on Os, and can change which is lowest.", "r²SCAN can choose the wrong magnetic order, or give one to a crystal that really has none."], "caution": "The crystal's structure or ground state is in some doubt; see the notes after the results.", "values": {"filled_shells": {"Cs 5p": {"electrons_per_atom": 6.0, "centre_eV": -8.15, "lower_mark_eV": -8.6, "upper_mark_eV": -6.8}, "Os 5d": {"electrons_per_atom": 5.4, "centre_eV": -4.04, "lower_mark_eV": -8.0, "upper_mark_eV": -0.2}, "F 2p": {"electrons_per_atom": 5.6, "centre_eV": -5.57, "lower_mark_eV": -7.6, "upper_mark_eV": -4.3}}, "shares_within_0.3_eV_of_the_valence_band_top_percent": {"Os 5d": 73, "F 2p": 25, "the rest": 2}, "shares_within_0.3_eV_of_the_conduction_band_bottom_percent": {"Os 5d": 77, "F 2p": 22, "the rest": 2}, "shares_of_the_highest_filled_state_percent": {"Os 5d": 74, "F 2p": 25, "the rest": 1}, "shares_of_the_lowest_empty_state_percent": {"Os 5d": 77, "F 2p": 21, "the rest": 2}}, "structure": {"cell": {"a": 6.538, "c": 8.697}, "sites": [["Cs", "4d", 0, 0.5, 0.25], ["Os", "2a", 0, 0, 0], ["F", "4e", 0, 0, 0.2197], ["F", "8h", 0.2136, 0.2136, 0]], "relaxed_in": "r²SCAN", "starting_structure": "a calculated one from the Alexandria database"}, "ground_state": {"method": "r²SCAN", "program": "our DFT code", "energy_above_hull_meV_per_atom": 7, "magnetic_order": "antiferromagnetic", "kind_of_order_is_decided_in_this_method": false}, "notes_on_the_results": {"notes": ["The highest energy at which Cs 5p holds most of the states is −7.74 eV, and the next band begins 0.30 eV above that.", "The remaining notes are on the crystal's structure and ground state.", "The crystal's relaxation began in space group Fm-3m with 9 atoms in the primitive cell, and didn't keep that symmetry.", "The crystal lies 7 meV per atom above another structure of this formula, one built by analogy with a form of Cs₂ReF₆, in space group P-3m1.", "The magnetic order is undecided, since the lowest states are too close to rank with confidence.", "Without a U, the gap in r²SCAN of a compound with moments on an open d shell can be several times too narrow.", "By the formula's charges, its Os has four 5d electrons, and in an octahedron spin–orbit coupling usually leaves such an ion with no moment (J = 0). So the real crystal may well have no moments on Os, and no order of them. In our tests K₂OsBr₆ and Ba₂YIrO₆ kept their moments even with the coupling, though both are really non-magnetic (Warzanowski et al., doi:10.1103/PhysRevB.108.125120, 2023; and Hammerath et al., arXiv:1707.06027, 2017)."]}, "run_times": {"this_property": ["Our DFT code, r²SCAN single point with density of states (18 atoms, 100 k-points, 567-point k-mesh for the density of states, spin-polarised): 30 s on 16 vCPUs (Intel Xeon)."]}}